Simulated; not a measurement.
{"series": "CH2CHCHCH2O*, on the clean faces of conductors", "what_changes": "the face", "about": "These values are gathered from the members' own records, and the series may have further members that aren't given here. A pair of members is compared in the methods that have both. The methods disagree on it if two put it in opposite orders, each by more than any stated margin, and it's otherwise too close to tell if one is within that margin. Signs are counted likewise. A percentage is null where the mean size is within the margin. Agreement between methods doesn't show that they're right.", "quantities": [{"quantity": "the energy of 4 CH4(g) + H2O(g) → CH2CHCHCH2O* + 6 H2(g), in eV", "methods_and_checks": ["Plane-wave PAW DFT. rev-vdW-DF2 made the structures and vibrations, from starts that learned potentials proposed, and r²SCAN+rVV10, optB88-vdW and RPBE are single points on those structures. optB88-vdW is close kin to rev-vdW-DF2, so their agreement shows little, and RPBE has no dispersion, so it binds large fragments too weakly. A star marks what is adsorbed. Each fragment is alone in its cell on a clean face, where a film that grows is crowded and rough. Energies are electronic, with no zero-point energy unless they say so. Against 9 binding energies of H, O and small molecules on Ru, Rh and Ir, derived from measurements, the mean absolute error was 0.33 eV (29% of the mean size) in rev-vdW-DF2, 0.49 (43%) in r²SCAN+rVV10, 0.33 (29%) in optB88-vdW and 0.29 (25%) in RPBE. In rev-vdW-DF2, all of them were too strong. RPBE's error is mostly that of NH₃ and two alkanes, which it binds too weakly or not at all. In rev-vdW-DF2, 7 differences between them of over 0.2 eV (0.61 on average) were 25% off, and 100% had the right sign. So rev-vdW-DF2 missed our pass mark (0.2 eV and 25%, with differences under 50% off and 85% right in sign). Trends between faces are barely tested. No measured case had a halogen, a precursor or a large ligand, or was on Mo or a compound."], "members": [{"member": "Ir(211)", "rev-vdW-DF2": 1.99, "r²SCAN+rVV10": 2.18, "optB88-vdW": 1.98, "RPBE": 3.68}, {"member": "Rh(111)", "rev-vdW-DF2": 3.26, "r²SCAN+rVV10": 3.45, "optB88-vdW": 3.22, "RPBE": 5.31}, {"member": "Rh(211)", "rev-vdW-DF2": 2.77, "r²SCAN+rVV10": 2.98, "optB88-vdW": 2.71, "RPBE": 4.58}, {"member": "Ru(0001)", "rev-vdW-DF2": 2.64, "r²SCAN+rVV10": 2.88, "optB88-vdW": 2.64, "RPBE": 4.72}, {"member": "Ru(10-11)", "rev-vdW-DF2": 2.12, "r²SCAN+rVV10": 2.3, "optB88-vdW": 2.19, "RPBE": 4.28}, {"member": "Ru(10-15)", "rev-vdW-DF2": 2.04, "r²SCAN+rVV10": 2.29, "optB88-vdW": 1.99, "RPBE": 3.7}], "agreement": {"margin": 0.05, "all methods but RPBE": {"on_each_member's_sign": {"agree": 6, "disagree": 0}, "on_each_pair's_order": {"agree": 13, "disagree": 0, "too_close_to_tell": 2}}, "all methods": {"on_each_member's_sign": {"agree": 6, "disagree": 0}, "on_each_pair's_order": {"agree": 12, "disagree": 1, "too_close_to_tell": 2}}, "r²SCAN+rVV10 against rev-vdW-DF2": {"on_each_member's_sign": {"agree": 6, "disagree": 0}, "on_each_pair's_order": {"agree": 13, "disagree": 0, "too_close_to_tell": 2}, "mean_difference": 0.21, "mean_absolute_difference_as_percent_of_the_mean_size": 8.5, "mean_absolute_difference_in_changes_between_members_as_percent_of_their_mean_size": 5.7}, "optB88-vdW against rev-vdW-DF2": {"on_each_member's_sign": {"agree": 6, "disagree": 0}, "on_each_pair's_order": {"agree": 14, "disagree": 0, "too_close_to_tell": 1}, "mean_difference": -0.015, "mean_absolute_difference_as_percent_of_the_mean_size": 1.6, "mean_absolute_difference_in_changes_between_members_as_percent_of_their_mean_size": 9.2}, "RPBE against rev-vdW-DF2": {"on_each_member's_sign": {"agree": 6, "disagree": 0}, "on_each_pair's_order": {"agree": 13, "disagree": 1, "too_close_to_tell": 1}, "mean_difference": 1.91, "mean_absolute_difference_as_percent_of_the_mean_size": 77.3, "mean_absolute_difference_in_changes_between_members_as_percent_of_their_mean_size": 43.2}}}]}